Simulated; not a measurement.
{"formula": "KNaThF6", "space_group": "P-3", "property": "effective masses", "method": {"name": "r²SCAN without spin–orbit coupling or phonons, as the bare bands' conductivity masses, averaged over each edge's carriers at 300 K", "program": "The DFT code and BoltzTraP2 26.3.1"}, "notes": ["A carrier's mass is the harmonic mean over directions.", "The distance to the next band is the least at one k-point, among the states within 0.1 eV of the edge.", "A density-of-states mass gives the effective density of states at 300 K, and can lie under the conductivity mass where a band isn't parabolic.", "Values are capped at 50 mₑ. A heavier mass is only rough, and the interpolation's noise can make it far too light.", "In reality an actinide's 5f bands are much changed by spin–orbit coupling and by correlation, which are left out, so the figures for any edge that is made of them are only a rough guide.", "Coordinates of k are in the reciprocal axes of the conventional cell.", "The remaining notes are on the crystal's structure and ground state.", "The gap of a halide in r²SCAN is typically 25 to 35% too narrow, by our tests.", "With spin–orbit coupling a gap in r²SCAN is usually too narrow, so it needn't be nearer the real one than the gap without."], "caution": "Some of these results are doubtful; see the notes after them.", "values": {"electron_mass_mₑ": 11, "electron_masses_by_direction_mₑ": {"in the ab plane": 7.3, "along c": "over 50"}, "electron_density_of_states_mass_mₑ": 9.3, "effective_density_of_conduction_states_at_300_K_per_cm3": 7.1e+20, "conduction_bottom_at": "A", "distance_to_the_next_conduction_band_eV": 0.1, "hole_mass_mₑ": 14, "hole_masses_by_direction_mₑ": {"in the ab plane": 16, "along c": 11}, "hole_density_of_states_mass_mₑ": 22, "effective_density_of_valence_states_at_300_K_per_cm3": 2.6e+21, "valence_top_at": "near k = (0.24, 0.3, 0.44)", "distance_to_the_next_valence_band_eV": 0.0}, "structure": {"cell": {"a": 6.288, "c": 7.864}, "sites": [["K", "2d", "1/3", "2/3", 0.1096], ["Na", "2c", 0, 0, 0.2657], ["Th", "2d", "1/3", "2/3", 0.6234], ["F", "6g", 0.0774, 0.3875, 0.4011], ["F", "6g", 0.1052, 0.381, 0.8247]], "relaxed_in": "r²SCAN", "starting_structure": "a measured one from the Crystallography Open Database"}, "ground_state": {"method": "r²SCAN", "program": "dft", "energy_above_hull_meV_per_atom": 0, "magnetic_order": "none"}, "notes_on_the_results": {"notes": ["Electrons, whose edge lies at A: 7.32 mₑ in the ab plane and 250 along c, with a harmonic mean of 10.8. Their density-of-states mass, with all bands and valleys, is 9.33 mₑ. At the edge's own wavevector, the next band lies 0.21 eV higher. Among the states within 0.1 eV of the edge, that vertical distance falls to about 0.10 eV.", "HSE06 puts the conduction bottom at Γ, so the electrons' masses may differ from these."], "on_the_method": {"known_error": "We have no test on bands as narrow as its electrons' and holes', whose masses depend strongly on the functional, and whose real carriers often hop as small polarons."}}, "run_times": {"this_property": ["r²SCAN single point with band energies, 3 runs (18 atoms, 36 k-points): from 8 s (bands at 1 k-point) to 13 s (bands at 38 k-points) on 4 vCPUs (AMD EPYC), summing to 33 s.", "r²SCAN single point with band energies, 3 runs (18 atoms, 36 k-points): from 18 s to 23 s (both of those: bands at 320 k-points) on 16 vCPUs (AMD EPYC), summing to 61 s.", "BoltzTraP2, band interpolation and Boltzmann transport (18 atoms, 20 bands, 279 irreducible k-points): 11 s on 4 vCPUs (AMD EPYC).", "Together these used 19 vCPU-minutes."]}}